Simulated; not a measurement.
{"material": "amorphous Si₇₁Mg₂₉ oxynitride with 66% N", "nominal_atomic_percent": {"Mg": 12.69, "N": 37.12, "O": 19.13, "Si": 31.06}, "how_its_cells_were_made": "The learned potential PET-MAD-S 1.6 cooled 6 melts of about 100 atoms (starting temperature 3800 to 4000 K) at 84 to 87 K/ps, with its pressure corrected to DFT's, to 45% of their starting temperature, and then to 300 K in a few ps. VASP, in r²SCAN+rVV10 without spin, then relaxed each glass's atoms and volume at 0 K. Springs kept the hot anions from pairing. So fast a quench leaves more disorder than a real glass has, and the composition may really crystallise or unmix.", "cell": "Number 1 of 6. One cell's values scatter about the glass's.", "atoms_in_the_cell": {"Mg": 13, "N": 38, "O": 20, "Si": 32}, "structure": {"method": "A learned potential's quench, last relaxed in r²SCAN+rVV10 by our DFT code.", "cubic_cell_side_angstrom": 10.528, "positions_angstrom": {"Mg": [[6.18, 1.62, 1.41], [2.98, 6.51, 7.44], [7.38, 8.57, 3.19], [5.33, 2.58, 6.33], [1.44, 10.1, 2.64], [3.32, 2.43, 2.47], [3.63, 3.56, 8.46], [1.32, 8.75, 9.56], [7.59, 5.73, 0.34], [4.98, 8.33, 6.99], [8.38, 3.31, 1.8], [5.19, 10.42, 3.83], [6.13, 5.75, 7.71]], "N": [[6.68, 7.37, 6.4], [6.75, 3.59, 0.16], [9.16, 7.5, 6.76], [8.12, 5.17, 6.81], [4.36, 3.85, 5.07], [2.15, 9.28, 0.92], [2.81, 7.5, 3.12], [1.38, 9.97, 4.76], [9.95, 1.25, 4.69], [0.92, 4.53, 0.74], [10.31, 3.53, 6.16], [8.95, 9.61, 4.04], [3.78, 3.96, 10.36], [0.23, 3.11, 2.94], [1.64, 8.19, 7.57], [2.48, 4.49, 6.99], [8.44, 3.11, 8.38], [3.59, 7.61, 5.7], [4.65, 8.16, 0.89], [1.69, 4.98, 4.36], [0.19, 5.85, 7.74], [4.59, 0.45, 0.64], [7.78, 9.75, 7.79], [2.88, 6.54, 0.31], [9.7, 2.57, 0.29], [4.66, 6.89, 8.57], [0.91, 7.55, 5.27], [0.27, 6.24, 2.77], [2.0, 2.36, 5.11], [7.17, 1.33, 9.49], [3.21, 10.3, 6.39], [7.86, 7.04, 9.01], [5.13, 3.46, 2.27], [1.96, 1.46, 1.19], [9.77, 8.88, 9.52], [6.89, 9.27, 10.3], [8.42, 7.62, 1.42], [7.83, 1.78, 2.95]], "O": [[10.2, 9.9, 6.75], [5.88, 1.42, 4.81], [8.32, 6.72, 4.08], [5.43, 8.52, 3.96], [8.48, 5.13, 1.97], [2.69, 0.09, 9.2], [5.18, 10.08, 8.22], [5.08, 6.01, 3.67], [10.15, 0.59, 2.07], [2.7, 4.45, 2.23], [9.25, 5.14, 9.72], [6.81, 3.99, 4.17], [7.76, 2.51, 5.89], [5.58, 5.8, 0.5], [9.92, 0.85, 8.73], [0.71, 3.51, 8.78], [6.39, 10.11, 2.23], [4.09, 1.88, 7.71], [5.79, 3.74, 8.05], [3.42, 0.67, 3.65]], "Si": [[0.36, 7.31, 6.83], [9.13, 6.48, 2.52], [10.42, 4.03, 10.1], [2.58, 4.87, 0.62], [3.02, 7.89, 1.43], [9.47, 9.92, 8.2], [10.2, 10.14, 5.14], [0.83, 4.32, 7.34], [4.28, 7.38, 4.14], [9.05, 0.65, 3.35], [1.45, 6.65, 3.98], [5.57, 9.58, 0.9], [2.91, 0.25, 0.38], [2.54, 0.71, 5.05], [7.74, 8.07, 7.55], [0.33, 2.65, 4.73], [2.22, 8.72, 5.94], [7.11, 2.38, 4.37], [6.84, 3.04, 9.09], [8.37, 8.29, 10.37], [8.06, 6.59, 5.7], [5.25, 4.38, 3.75], [8.69, 3.53, 6.73], [1.04, 4.63, 2.64], [8.91, 1.85, 9.42], [6.67, 10.31, 8.97], [0.39, 1.98, 1.52], [5.23, 4.16, 0.71], [9.06, 5.96, 8.22], [2.73, 4.0, 5.33], [4.52, 6.87, 10.24], [3.71, 0.35, 7.91]]}}, "density": {"method": "The volume that VASP's r²SCAN+rVV10 gave after the learned potential's quench.", "known_error": "It was 4% from the measured density (root mean square) in 45 oxide glasses and dense films.", "g_per_cm3": 2.94}, "thermal_conductivity": {"method": "Calculated by the harmonic theory of Allen and Feldman, in r²SCAN+rVV10 without spin, by our plane-wave PAW DFT code. That relaxed the cell's atoms again at its volume, to 0.003 eV/Å, and found its force constants by perturbation theory, at 500 eV and Γ. They were interpolated to 4×4×4 wavevectors, with the long-ranged forces of the Born charges. A mode's diffusivity sums its couplings to the others by the heat flux, and we gave that sum's delta function a Gaussian's standard deviation of 1.6 meV, which is four spacings of the lower half of the modes. The modes have Bose–Einstein statistics, and the structure is frozen at every temperature. Anharmonicity, the long free paths of sound waves, any electrons' heat and a film's interfaces are left out.", "known_error": "It usually reads low, and it failed its check on films. For about 55 bulk oxide glasses at room temperature, it gave a median 0.8 of the measured value, and 0.65 to 1.1 for eight in ten. About a quarter of those were measured as diffusivities, which we multiplied by our own heat capacities. For 19 oxide and nitride films the median was 0.8 too, but that range was 0.5 to 1.6, and it predicted the changes between one laboratory's films no better than assuming none. In–Zn and In–Ga–Zn oxides read 0.45 to 0.75, and no oxide of Hf or Zr could be checked. Other temperatures are nearly unchecked, and the cold values can be much lower still, as Si₃N₄'s was at 100 K.", "cautions": ["Some of these results are doubtful; see the notes after them."], "at_300_k_w_per_m_k": 1.28, "along_x_y_and_z_at_300_k_w_per_m_k": [1.21, 1.27, 1.36], "by_temperature_w_per_m_k": {"100 K": 0.504, "150 K": 0.789, "200 K": 1.0, "250 K": 1.16, "300 K": 1.28, "400 K": 1.43, "500 K": 1.52, "600 K": 1.58}, "notes_on_the_results": {"cautions": ["In this cell, halving or doubling the Gaussian changes the value at 100 K by 10%."]}}, "dielectric_response": {"method": "Perturbation theory in r²SCAN+rVV10 by our DFT code, on a shifted 2×2×2 mesh, with the ions' part from the harmonic modes at Γ. One soft mode can dominate that part in a cell.", "known_error": "These weren't themselves checked against measurements. In 356 oxide cells both constants were a median 2% above those of a method in VASP, whose static constant erred by about 25% against measured oxides. That one was 1.6 to 1.8 times too high for five of nine films with much La or Zr, and only 0.4 to 0.6 of the four highest measured constants, those of Nb₂O₅, SrTa₂O₆, LaLuO₃ and a bismuth borate.", "electronic_dielectric_constant": 3.55, "static_dielectric_constant": 9.41, "mean_born_charges_e": {"Mg": 2.09, "N": -2.33, "O": -1.98, "Si": 3.16}}, "run_times": ["r²SCAN+rVV10 relaxation, perturbation theory with a field and Allen–Feldman sums in our DFT code (103 atoms): 379 s on 16 vCPUs (AMD EPYC)."]}